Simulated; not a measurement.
{"reaction": "Ti(NMe2)3(OEt) → TiH(NMe2)3 + MeCHO", "what": "β-Hydride elimination from OEt in tris(dimethylamido)(ethoxo)titanium, in the gas", "ligands": {"NMe2": "dimethylamido", "OEt": "ethoxo"}, "about": "Each species is calculated as one uncharged molecule in vacuum, in its lowest form found, whatever its form in a real solid, liquid or vapour. Molecules are chosen to fill series, and some have never been made.", "series": ["β-Hydride elimination from OEt in M(NMe2)3(OEt), in the gas", "β-Hydride elimination from X in Ti(NMe2)3X, in the gas", "β-Hydride elimination from OEt in Ti(OEt)Z3, in the gas"], "method": {"program": "The DFT code, in Gaussian basis sets, with all electrons and scalar relativity (X2C).", "structures": "Shapes, conformers and spins were searched with the learned potential OrbMol-v2. The lowest few of each spin were then relaxed in PBE0-D3(BJ), which also gave the harmonic vibrations. That used x2c-TZVPPall on C and H, and the energies' basis on other atoms.", "energies": "Single points on those structures, each with a search for lower electronic states, in x2c-TZVPPall (quadruple zeta from K on) with added diffuse functions, and with no counterpoise correction. Open shells are unrestricted, and so is a singlet where that lowers it. Each species has the spin that is lowest in ωB97M-V, which is the main method. ωB97M(2) is a double hybrid.", "CCSD(T)": "On restricted Hartree–Fock orbitals, in x2c-TZVPPall, plus MP2's change on going to x2c-QZVPPall with added diffuse functions. Hf to Hg instead have cc-pwCVTZ-PP and cc-pwCVQZ-PP, with core potentials. The valence is correlated, with any shells just under it, and the rest is frozen. It isn't extrapolated to a complete basis.", "thermal_terms": "An ideal gas at 1 bar, of rigid rotors with PBE0-D3(BJ)'s unscaled harmonic vibrations. The entropy of modes under about 100 cm⁻¹ is damped by Grimme's formula. Only one conformer counts, so entropies and free energies of floppy molecules are rough. All the methods share these terms, and the spin–orbit shift.", "charges_and_bond_orders": "Intrinsic charges and spin populations come from the DFT code's own form of intrinsic atomic orbitals, and bond orders are Wiberg–Mayer indices in similar orbitals.", "spin_orbit_coupling": "Only degenerate radicals' first-order lowering is counted, from their PBE0 orbitals, or for a free atom from the DFT code's built-in PBE atom."}, "check_against_measurements": "This kind of step is unchecked, as the check had no such case. On 16 measured enthalpies of reductive elimination (of H2, CH4, SiH4 or a halogen, mostly from groups 13 and 14), ωB97M-V is off by a mean of 11 kJ/mol (3.7%), and passes the marks that were set beforehand.", "check_of_the_search": "Of 139 random reactions that were searched again, with 2.5 times the effort and other random starts, 0 of 263 species and 2 of 32 saddles came out over 4 kJ/mol lower. The largest fall in a barrier was 41 kJ/mol (13%). The reaction enthalpies moved by a mean of 0.1 kJ/mol (0.04%). That leaves out 1 whose repeat hadn't ended.", "products_less_reactants": {"enthalpy_at_298_K_kJ_per_mol": {"ωB97M-V": 217.8, "PBE0-D3(BJ)": 229.6, "r²SCAN-D4": 230.7, "ωB97M(2)": 224.0, "CCSD(T)": 227.3}, "agreement": "The 5 values agree on its sign. They span 13 kJ/mol, or 6% of ωB97M-V's.", "its_parts_kJ_per_mol": {"ωB97M-V electronic energy": 238.6, "spin–orbit shift": 0.0, "PBE0-D3(BJ) zero-point energy": -21.0, "heating to 298 K": 0.2}, "PBE0-D3(BJ)_entropy_at_298_K_J_per_mol_K": 160, "ωB97M-V_Gibbs_energy_at_1_bar_kJ_per_mol": {"298 K": 170, "500 K": 134, "700 K": 97}, "D3(BJ)_dispersion's_part_of_PBE0's_value_kJ_per_mol": 14.6}, "barrier": {"path": "One step, in the reactant's spin, in which a hydrogen moves from the ligand's β carbon to the centre, through a four-membered ring. No other mechanism was searched, and one may be faster.", "search": "It's the lowest found in 40 tries with the learned potential OrbMol-v2, refined in PBE0-D3(BJ). It was followed downhill to both sides in PBE0-D3(BJ) too.", "check_against_measurements": "This reaction counts as unchecked, as the check had too few cases like it. A check on 9 measured activation energies (of β-hydride elimination from alkyls of B, Al and Ga, and of the decay of SiH4, Si2H6 and GeH4) missed its marks, as only 5 gave a saddle in PBE0. With ωB97M-V added for such saddles, 9 of the same cases give one, and ωB97M-V is off by a mean of 10 kJ/mol (6.3%), and most on Si2H6, whose saddle lies under its products. Its changes between like molecules are 83% off, and too few are clear for a verdict.", "from_the_separate_reactants_to_the_saddle_without_tunnelling": {"enthalpy_at_298_K_kJ_per_mol": {"ωB97M-V": 219.1, "PBE0-D3(BJ)": 224.7, "r²SCAN-D4": 221.2, "ωB97M(2)": 221.4, "CCSD(T)": 223.4}, "agreement": "The 5 values agree on its sign. They span 6 kJ/mol, or 3% of ωB97M-V's.", "its_parts_kJ_per_mol": {"ωB97M-V electronic energy": 236.1, "spin–orbit shift": 0.0, "PBE0-D3(BJ) zero-point energy": -15.5, "heating to 298 K": -1.4}, "PBE0-D3(BJ)_entropy_at_298_K_J_per_mol_K": -13, "ωB97M-V_Gibbs_energy_at_1_bar_kJ_per_mol": {"298 K": 223, "500 K": 224, "700 K": 225}, "D3(BJ)_dispersion's_part_of_PBE0's_value_kJ_per_mol": -3.1}, "saddle_in_PBE0-D3(BJ)": {"imaginary_wavenumber_cm⁻¹": 113, "breaking": [{"bond": "C–H", "length_Å": 2.15, "order": 0.1}, {"bond": "Ti–O", "length_Å": 2.746, "order": 0.09}], "forming": [{"bond": "Ti–H", "length_Å": 1.772, "order": 0.63}], "moving_hydrogen's_intrinsic_charge_e": -0.38, "centre's_intrinsic_charge_e": 1.24, "atoms_Å": "Ti 0.000 0.000 0.000; C 1.211 2.040 1.681; N 0.627 1.745 0.392; C 0.727 2.871 -0.499; H 1.143 1.181 2.349; H 0.700 2.885 2.165; H 2.270 2.318 1.581; H 1.775 3.174 -0.640; H 0.315 2.635 -1.478; H 0.191 3.744 -0.101; C -1.394 0.805 -2.357; N -0.337 -0.036 -1.850; C 0.261 -0.842 -2.880; H -1.840 1.397 -1.555; H -1.023 1.497 -3.127; H -2.198 0.208 -2.809; H 1.050 -1.465 -2.461; H 0.701 -0.216 -3.669; H -0.481 -1.494 -3.362; C 0.567 -2.605 0.337; N 1.273 -1.354 0.245; C 2.639 -1.401 0.669; H -0.494 -2.465 0.073; H 0.589 -3.018 1.354; H 0.968 -3.356 -0.358; H 2.726 -1.733 1.714; H 3.093 -0.413 0.587; H 3.228 -2.095 0.053; C -2.525 -1.339 2.761; C -1.431 -0.337 2.601; O -0.247 -0.616 2.665; H -2.169 -2.343 2.537; H -2.854 -1.306 3.805; H -3.376 -1.084 2.131; H -1.697 -0.191 0.472; H -1.752 0.719 2.576"}}, "rates": {"method": "Transition-state theory for this one path, with no tunnelling or recrossing. It's capped where the step or its reverse would outrun the collisions of hard spheres 5 Å across. It's the forward rate alone, in the high-pressure limit, so a small molecule at a reactor's pressure can be far slower, and a surface far faster. The rates aren't checked against measurements, and an error of 10 kJ/mol changes one 8-fold at 300 °C. The methods share their entropies, whose error can be tenfold too, and isn't in the spread.", "200 °C": {"log10_of_the_rate_per_s": {"ωB97M-V": -11.7, "PBE0-D3(BJ)": -12.3, "r²SCAN-D4": -11.9, "ωB97M(2)": -12.0, "CCSD(T)": -12.2}, "spread_across_methods_in_powers_of_ten": 0.6, "in_ωB97M-V": {"set_by": "the saddle", "ΔH_kJ_per_mol": 219, "log10_of_the_prefactor_of_exp(−ΔH/RT)_per_s": 12.5}}, "300 °C": {"log10_of_the_rate_per_s": {"ωB97M-V": -7.4, "PBE0-D3(BJ)": -7.9, "r²SCAN-D4": -7.5, "ωB97M(2)": -7.6, "CCSD(T)": -7.7}, "spread_across_methods_in_powers_of_ten": 0.5, "in_ωB97M-V": {"set_by": "the saddle", "ΔH_kJ_per_mol": 219, "log10_of_the_prefactor_of_exp(−ΔH/RT)_per_s": 12.6}}, "400 °C": {"log10_of_the_rate_per_s": {"ωB97M-V": -4.3, "PBE0-D3(BJ)": -4.7, "r²SCAN-D4": -4.4, "ωB97M(2)": -4.5, "CCSD(T)": -4.6}, "spread_across_methods_in_powers_of_ten": 0.4, "in_ωB97M-V": {"set_by": "the saddle", "ΔH_kJ_per_mol": 219, "log10_of_the_prefactor_of_exp(−ΔH/RT)_per_s": 12.7}}}, "species": [{"species": "Ti(NMe2)3(OEt)", "name": "tris(dimethylamido)(ethoxo)titanium", "formula": "C8H23N3OTi", "spin": "singlet", "starts_relaxed": {"by the learned potential": 40, "by DFT, until clearly higher": 2}, "in_PBE0-D3(BJ)": {"bonds_to_the_centre": [{"ligand": "NMe2", "count": 3, "distances_Å": {"Ti–N": 1.891}, "bond_order": 1.0, "relaxed_force_constant_N_per_m": 318, "ligand's_intrinsic_charge_e": -0.3}, {"ligand": "OEt", "count": 1, "distances_Å": {"Ti–O": 1.81}, "bond_order": 0.9, "relaxed_force_constant_N_per_m": 307, "ligand's_intrinsic_charge_e": -0.42}], "angles_degrees": {"N–Ti–N": [105, 108], "N–Ti–O": [111, 112]}, "centre's_charge_e": {"intrinsic": 1.35, "Bader": 2.16}, "dipole_moment_D": 0.49, "highest_filled_level_eV": -5.88, "orbital_gap_eV": 5.5, "zero_point_energy_kJ_per_mol": 826.3, "entropy_at_298_K_J_per_mol_K": 615, "strongest_harmonic_infrared_bands_[cm⁻¹,km/mol]": [[602, 199], [994, 415], [1203, 386], [2968, 696], [2998, 252]], "atoms_Å": "Ti 0.000 0.000 0.000; C 0.971 2.021 1.759; N 0.911 1.614 0.378; C 1.508 2.569 -0.514; H 0.504 1.273 2.408; H 0.452 2.975 1.928; H 2.009 2.145 2.099; H 2.574 2.715 -0.289; H 1.423 2.229 -1.546; H 1.024 3.554 -0.436; C -1.448 0.493 -2.450; N -0.268 -0.100 -1.874; C 0.553 -0.770 -2.847; H -2.065 0.960 -1.679; H -1.191 1.267 -3.188; H -2.069 -0.256 -2.964; H 1.420 -1.224 -2.367; H 0.917 -0.072 -3.615; H -0.004 -1.561 -3.370; C 0.690 -2.731 0.416; N 1.197 -1.384 0.498; C 2.544 -1.325 0.996; H -0.336 -2.740 0.037; H 0.684 -3.227 1.397; H 1.295 -3.349 -0.263; H 2.625 -1.764 2.001; H 2.886 -0.291 1.045; H 3.237 -1.882 0.348; C -1.796 -1.384 2.931; C -2.304 -0.246 2.069; O -1.567 -0.108 0.899; H -1.864 -2.332 2.394; H -0.750 -1.223 3.202; H -2.383 -1.464 3.849; H -3.355 -0.418 1.807; H -2.269 0.694 2.637"}}, {"species": "TiH(NMe2)3", "name": "tris(dimethylamido)hydridotitanium", "formula": "C6H19N3Ti", "spin": "singlet", "starts_relaxed": {"by the learned potential": 32, "by DFT, until clearly higher": 1}, "in_PBE0-D3(BJ)": {"bonds_to_the_centre": [{"ligand": "H", "count": 1, "distances_Å": {"Ti–H": 1.736}, "bond_order": 0.77, "relaxed_force_constant_N_per_m": 151, "ligand's_intrinsic_charge_e": -0.39}, {"ligand": "NMe2", "count": 3, "distances_Å": {"Ti–N": 1.88}, "bond_order": 1.03, "relaxed_force_constant_N_per_m": 323, "ligand's_intrinsic_charge_e": -0.28}], "angles_degrees": {"H–Ti–N": [107], "N–Ti–N": [112]}, "centre's_charge_e": {"intrinsic": 1.22, "Bader": 2.03}, "dipole_moment_D": 1.99, "highest_filled_level_eV": -6.28, "orbital_gap_eV": 5.75, "zero_point_energy_kJ_per_mol": 659.5, "entropy_at_298_K_J_per_mol_K": 513, "strongest_harmonic_infrared_bands_[cm⁻¹,km/mol]": [[640, 269], [985, 409], [1647, 376], [2977, 563], [3018, 201]], "atoms_Å": "Ti 0.000 0.000 0.000; H -0.969 1.381 0.409; C 2.142 0.970 1.492; N 1.290 -0.187 1.354; C 1.583 -1.230 2.295; H 3.198 0.719 1.324; H 1.864 1.745 0.768; H 2.057 1.420 2.490; H 0.915 -2.079 2.145; H 1.470 -0.883 3.332; H 2.615 -1.591 2.184; C 2.153 0.474 -2.105; N 0.792 0.356 -1.667; C -0.174 0.581 -2.716; H 2.838 0.292 -1.276; H 2.363 1.473 -2.511; H 2.384 -0.253 -2.896; H -1.195 0.501 -2.327; H -0.074 1.583 -3.151; H -0.069 -0.152 -3.529; C -1.833 -1.741 1.169; N -1.149 -1.486 -0.077; C -1.508 -2.400 -1.125; H -1.544 -1.004 1.927; H -2.922 -1.672 1.055; H -1.597 -2.738 1.566; H -0.964 -2.164 -2.040; H -1.269 -3.437 -0.850; H -2.584 -2.361 -1.345"}}, {"species": "MeCHO", "name": "acetaldehyde", "formula": "C2H4O", "smiles": "CC=O", "spin": "singlet"}], "run_times": ["search over shapes, conformers and spins, with the learned potential OrbMol-v2, 3 runs (7 to 36 atoms): 18 to 356 s each on 4 vCPUs (AMD EPYC).", "PBE0-D3(BJ) relaxations and vibrations, in the DFT code, 2 runs (29 to 36 atoms): 170 to 761 s each on 16 vCPUs (AMD EPYC).", "single points in four functionals, with PBE0's charges and bond orders, in the DFT code, 3 runs (29 to 36 atoms): 100 to 337 s each on 16 vCPUs (AMD EPYC).", "PBE0-D3(BJ) relaxations and vibrations, in the DFT code (7 atoms): 23 s on 4 vCPUs (AMD EPYC).", "single points in four functionals, with PBE0's charges and bond orders, in the DFT code (7 atoms): 18 s on 4 vCPUs (AMD EPYC).", "CCSD(T) in a triple-zeta basis, and MP2 in a quadruple-zeta one, in the DFT code, 3 runs (29 to 36 atoms): 39 to 79 s each on one H200.", "CCSD(T) in a triple-zeta basis, and MP2 in a quadruple-zeta one, in the DFT code (7 atoms): 10 s on 4 vCPUs (AMD EPYC).", "search for the saddle point, with the learned potential OrbMol-v2 (36 atoms): 1,802 s on 4 vCPUs (AMD EPYC).", "PBE0-D3(BJ) saddle search and vibrations, in the DFT code (36 atoms): 1,221 s on 16 vCPUs (AMD EPYC)."]}